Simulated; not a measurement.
{"step": "Ru(dmbd)(CO)2* → Ru(dmbd)(CO)* + CO*", "abbreviations": {"dmbd": "2,3-dimethylbutadiene, C6H10"}, "face": "CsCl-type RuSi(110)", "about": "Part of a network of reactions for the thermal atomic layer deposition of RuSi on itself. The slab was cut from the crystal at rev-vdW-DF2's lattice (a = 2.931 Å), and is 6.3 Å thick, with its lowest 50% of atoms held and Ru and Si outermost. In rev-vdW-DF2 it had the lowest surface energy of 8 endings of 5 low-index faces that aren't polar, each in its smallest cell, at chemical potentials midway between those of the film's equilibria with its two neighbouring solids. In rev-vdW-DF2's tests of this slab with Cl, CO and an adatom, a finer k-mesh than the energies' moved an energy of adsorption by up to 0.03 eV (1.5%), a wider cell (where the site was the same) by 0.02 eV (1.1%), and more held layers by 0.04 eV (2.2%), where the percentages are of those energies' mean size. The film is taken to be this form of the crystal, though it may grow in another, or be amorphous.", "method": "Plane-wave PAW DFT in our DFT code. rev-vdW-DF2 made the structures and vibrations, from starts that learned potentials proposed, and r²SCAN+rVV10, optB88-vdW and RPBE are single points on those structures. optB88-vdW is close kin to rev-vdW-DF2, so their agreement shows little, and RPBE has no dispersion, so it binds large fragments too weakly. A star marks what is adsorbed. Each fragment is alone in its cell on a clean face, where a film that grows is crowded and rough. Energies are electronic, with no zero-point energy unless they say so. The slab is Ru56Si56, with its lowest 56 atoms held, in a cell of 1.70 nm² by 25 Å, with a dipole correction. Its k-mesh is 2×2 shifted for structures and 3×3 for energies, which are extrapolated from a Gaussian smearing of 0.2 eV. Each energy had a search for lower electronic states. rev-vdW-DF2's also tested for a magnet, and the other methods have spin only where it found one. Wavenumbers are with the slab held still, so by the reduced mass the stretch of a bond to one of its atoms is too low, by up to about half where that atom is much the lighter. Reactants and products are each at their lowest found, and apart, from runs that aren't among those timed here. Atoms count as bonded within 1.22 times the sum of their covalent radii plus 0.1 Å, and hollows of different stacking aren't told apart.", "search": "The learned potential PET-MAD began 18 scans and 40 guesses with the bonds half made, and refined the lowest, which it also tried at 24 other places. Another learned potential climbed from 32 copies of the lowest tops. DFT tried 4 of the lowest paths, and a lower one may exist. Moves between sites and conformers are taken to be faster than the step. One calculator jumped between all these structures, which is the likely cause of any warning on its trajectory's energy.", "known_errors": ["Against 15 barriers of small molecules on Ru, Rh, Ir and NiAl, derived from measurements (three are those of functionals that match molecular beams, one of them RPBE), the mean absolute error was 0.41 eV (46% of the mean size) in rev-vdW-DF2, 0.50 (55%) in r²SCAN+rVV10, 0.35 (39%) in optB88-vdW and 0.16 (18%) in RPBE. On average rev-vdW-DF2 put the 7 from the gas 0.56 eV (77%) too low, the 5 splittings on the surface 0.29 eV (31%) too low and the 3 recombinations 0.28 eV (22%) too high. In rev-vdW-DF2, 29 differences between them of over 0.2 eV (0.87 on average) were 58% off, and 86% had the right sign. So rev-vdW-DF2 missed our pass mark (0.2 eV and 25%, with differences under 50% off and 85% right in sign). RPBE met it. Trends between faces are barely tested. No measured case had a halogen, a precursor or a large ligand, or was on Mo or a silicide.", "In all 26 whole reactions that were checked against tabulated enthalpies (of metal halides, carbonyls and RuO₄), all four methods put the way from the gaseous precursor to the film too far uphill, by a mean 1.6 to 1.9 eV a molecule (47% to 57% of the mean size). Their spread doesn't show this error, and how it's shared among the steps is unknown.", "A random 162 steps were searched again on PET-MAD alone, about three times as hard and from another seed. In rev-vdW-DF2 its top was over 0.1 eV lower (about 14% of a typical barrier) in 24, and that much higher in 11. Only 10 of the lower ones were converged saddles that lead to the products, and those were at most 0.5 eV lower.", "As a test of the program alone, VASP made r²SCAN+rVV10 single points on the same structures for 1099 steps of smaller fragments without spin. Its barriers differed from our DFT code's by a mean 0.004 eV (0.6% of their mean size), and by at most 0.03."], "outcome": "The top is a saddle that was converged on DFT's forces, with a negative curvature along its mode. DFT relaxations from its two sides gave the structures before and after it. Those could stop at 0.05 eV/Å, so either may be a shelf and no true minimum.", "top_above_the_reactants_eV": {"rev-vdW-DF2": 0.12, "r²SCAN+rVV10": 0.13, "optB88-vdW": 0.11, "RPBE": 0.17, "range": "0.06 eV, 45% of their mean size (0.02 eV without RPBE)"}, "reaction_energy_eV": {"rev-vdW-DF2": -0.5, "r²SCAN+rVV10": -0.56, "optB88-vdW": -0.48, "RPBE": -0.71, "range": "0.23 eV, 41% of their mean size (0.08 eV without RPBE)", "signs": "agree"}, "rates": {"about": "By transition-state theory, at kT/h over the highest in free energy of the top and the two sides, with no tunnelling, diffusion or count of equivalent paths. Where two fragments meet, a constant is per site, and is to be multiplied by both coverages. The adsorbate's atoms vibrate harmonically on a rigid slab, with imaginary modes and those under 50 cm⁻¹ raised to that, which understates the entropy of what is loosely bound.", "°C": [200, 300, 400], "forward": {"rev-vdW-DF2_zero_point_change_to_the_top_eV": -0.01, "rev-vdW-DF2_prefactor_over_the_top_at_300_°C_per_s": "2.8e+12", "log10_rate_constant_per_s": {"rev-vdW-DF2": [11.2, 11.4, 11.6], "r²SCAN+rVV10": [11.1, 11.3, 11.5], "optB88-vdW": [11.4, 11.6, 11.7], "RPBE": [10.7, 11.0, 11.3], "range": [0.7, 0.6, 0.4], "range_without_RPBE": [0.3, 0.3, 0.2]}}, "backward": {"rev-vdW-DF2_zero_point_change_to_the_top_eV": -0.01, "rev-vdW-DF2_prefactor_over_the_top_at_300_°C_per_s": "7.6e+11", "log10_rate_constant_per_s": {"rev-vdW-DF2": [5.2, 6.4, 7.2], "r²SCAN+rVV10": [4.5, 5.8, 6.7], "optB88-vdW": [5.7, 6.8, 7.5], "RPBE": [2.6, 4.2, 5.4], "range": [3.1, 2.6, 2.1], "range_without_RPBE": [1.2, 1.0, 0.8]}}}, "in_rev-vdW-DF2": {"apart": {"Ru(dmbd)(CO)2*": "Ru to 2 Ru and 1 Si; C to 1 Ru (×2)", "Ru(dmbd)(CO)*": "Ru to 2 Ru and 2 Si; C to 1 Ru", "CO*": "C to 1 Ru"}, "along_the_path": {"before": {"eV_against_the_top_on_the_structures_mesh": -0.13, "parting_Ru1–C20_Å": 2.03, "bonded": "Ru to 2 Ru and 1 Si; C to 1 Ru (×2)"}, "top": {"eV_against_the_top_on_the_structures_mesh": 0.0, "parting_Ru1–C20_Å": 2.42, "bonded": "Ru to 2 Ru and 2 Si; C to 1 Ru (×2)"}, "after": {"eV_against_the_top_on_the_structures_mesh": -0.53, "parting_Ru1–C20_Å": 3.85, "bonded": "Ru to 2 Ru and 2 Si; C to 1 Ru (×2)"}}, "at_the_top": {"bonds_to_the_slab_Å": {"Ru1–Si(s)": [2.36, 2.91], "Ru1–Ru(s)": [2.75, 3.12], "C18–Ru(s)": [2.14], "C20–Ru(s)": [1.97]}, "own_bonds_Å": {"Ru1–C2": 2.27, "Ru1–C5": 2.26, "C2–C5": 1.42, "C5–C6": 1.5, "Ru1–C10": 2.24, "C5–C10": 1.43, "Ru1–C11": 2.17, "C10–C11": 1.44, "C10–C14": 1.5, "Ru1–C18": 1.99, "C18–O19": 1.18, "Ru1–C20": 2.42, "C20–O21": 1.17}, "bader_charge_e": -0.42, "bader_charges_e": {"Ru1": 0.31, "C2": -0.16, "C5": -0.06, "C6": 0.03, "C10": -0.06, "C11": -0.12, "C14": 0.04, "C18": 0.75, "O19": -1.12, "C20": 0.79, "O21": -1.12}, "work_function_eV": {"clean": 5.13, "with_it": 4.61}, "d_band_centre_of_the_bonded_atoms_when_clean_eV": -1.32, "largest_move_of_a_slab_atom_Å": 0.25, "wavenumbers_cm-1": "105i 52 55 62 78 102 125 142 148 158 186 217 226 233 301 316 320 374 394 414 433 436 444 468 477 488 500 573 710 724 781 880 901 946 981 984 991 1008 1017 1175 1264 1325 1362 1365 1392 1420 1431 1446 1454 1460 1464 1786 1842 2940 2940 2983 2994 3014 3028 3057 3069 3084 3103", "structure_Å": "Ru1 0.00 0.00 1.94; C2 -1.82 1.06 2.78; H3 -1.55 2.12 2.79; H4 -2.84 0.88 2.40; C5 -1.34 0.14 3.75; C6 -2.26 -0.89 4.33; H7 -3.01 -1.20 3.59; H8 -2.81 -0.42 5.17; H9 -1.75 -1.77 4.71; C10 0.03 0.29 4.16; C11 0.77 1.31 3.49; H12 1.85 1.34 3.66; H13 0.33 2.30 3.31; C14 0.65 -0.62 5.19; H15 0.27 -0.33 6.18; H16 0.41 -1.67 5.02; H17 1.74 -0.51 5.20; C18 1.78 -0.88 2.07; O19 2.61 -1.21 2.84; C20 -0.56 -2.35 2.02; O21 -0.47 -2.94 3.03; Si(s) 1.46 1.71 0.09; Si(s) -1.01 0.17 -0.19; Ru(s) 1.67 -0.86 -0.08; Ru(s) -0.84 -2.36 0.07"}}, "notes": ["Whatever has over nine atoms other than H is in a wider cell than the rest. Each energy is taken against its own cell's clean slab."], "run_times": ["a search for a fragment's poses with the learned potential PET-MAD (133 atoms): 1,182 s on 16 vCPUs (AMD EPYC).", "a search for a step's saddles with the learned potential PET-MAD (133 atoms): 1,379 s on 16 vCPUs (AMD EPYC).", "rev-vdW-DF2 search for a saddle and its ends in our DFT code, with the learned potential PET-MAD choosing the steps, 2 runs (133 atoms): 1,609 to 2,297 s each on 16 vCPUs (AMD EPYC, Intel Xeon).", "rev-vdW-DF2 relaxation of a slab in our DFT code (112 atoms): 51 s on 16 vCPUs (AMD EPYC).", "rev-vdW-DF2 single point on a slab in our DFT code, with a search for lower electronic states, 3 runs (112 to 133 atoms): 32 to 952 s each on 16 vCPUs (AMD EPYC, Intel Xeon).", "r²SCAN+rVV10 single point on a slab in our DFT code, with a search for lower electronic states, 2 runs (112 to 133 atoms): 232 to 739 s each on 16 vCPUs (AMD EPYC, Intel Xeon).", "optB88-vdW single point on a slab in our DFT code, with a search for lower electronic states, 2 runs (112 to 133 atoms): 64 to 288 s each on 16 vCPUs (AMD EPYC, Intel Xeon).", "RPBE single point on a slab in our DFT code, with a search for lower electronic states, 2 runs (112 to 133 atoms): 51 to 70 s each on 16 vCPUs (AMD EPYC).", "searches for saddles and their ends with a learned potential, and not DFT (133 atoms): 27 s on one shared H100.", "rev-vdW-DF2 force constants of an adsorbate by finite differences in our DFT code, 4 runs (133 atoms): 751 to 1,228 s each on 16 vCPUs (AMD EPYC, Intel Xeon)."]}